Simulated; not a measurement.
{"formula": "CaRe3(OH)3S4·3H2O", "space_group": "P-3", "property": "band gap under pressure", "method": {"name": "r²SCAN+rVV10, from cells of slightly less and more volume with the shape and atoms relaxed, at 0 K", "program": "dft", "known_error": "In our tests of r²SCAN on nine mostly stiff crystals without moments, the gap's dE/d ln V was on average 1.0 eV from the measured one and its dE/dP 7 meV per GPa, though a soft crystal's error per GPa can be many times that."}, "notes": ["Its molecules, chains or layers are only weakly bound to one another, so the modulus, and any slope per GPa, is rough.", "The slopes leave out spin–orbit coupling, which can change them.", "The remaining notes are on the crystal's structure and ground state.", "The gap in r²SCAN+rVV10 is typically 20 to 30% too narrow, by our tests.", "With spin–orbit coupling a gap in r²SCAN+rVV10 is usually too narrow, so it needn't be nearer the real one than the gap without."], "caution": "Some of these results are doubtful; see the notes after them.", "values": {"gap_slope_with_pressure_meV_per_GPa": 8.8, "gap_slope_with_log_volume_eV": -0.37, "least_direct_gap_slope_with_log_volume_eV": -0.43, "hydrostatic_bulk_modulus_GPa": 42.1}, "structure": {"cell": {"a": 8.273, "c": 9.294}, "sites": [["Ca", "2d", "1/3", "2/3", 0.1157], ["Re", "6g", 0.0537, 0.2007, 0.3866], ["O", "6g", 0.1021, 0.4255, 0.2528], ["O", "6g", 0.1326, 0.7293, 0.9716], ["H", "6g", 0.0507, 0.4906, 0.3067], ["H", "6g", 0.136, 0.3262, 0.9621], ["H", "6g", 0.0626, 0.6769, 0.8805], ["S", "2c", 0, 0, 0.1831], ["S", "6g", 0.1025, 0.3763, 0.6043]], "relaxed_in": "r²SCAN+rVV10", "starting_structure": "a calculated one from the Materials Project"}, "ground_state": {"method": "r²SCAN+rVV10", "program": "dft", "energy_above_hull_meV_per_atom": 0, "band_gap_eV": 2.86, "band_gap_with_spin_orbit_eV": 2.73, "magnetic_order": "none"}, "notes_on_the_results": {"notes": ["With 2% less and more volume (steps of 0.02 in ln V), and the shape and atoms relaxed, the pressure changes by +0.89 and −0.80 GPa, which is a bulk modulus of 42.1 GPa. Each 1% of volume changes a by 0.42% and c by 0.15%.", "The r²SCAN+rVV10 gap changes by +8 meV when squeezed and by −7 meV when stretched, so dE/d ln V is −0.37 eV and dE/dP is 8.8 meV per GPa.", "The least direct gap changes by +9 meV when squeezed and by −8 meV when stretched, so its dE/d ln V is −0.43 eV and its dE/dP is 10.2 meV per GPa.", "A slope of under 1 eV in the volume is within the method's error, so even its sign is unsure.", "The remaining notes are on the crystal's structure and ground state.", "The crystal's relaxation moved far from the starting structure."]}, "run_times": {"this_property": ["r²SCAN+rVV10 relaxation in a fixed cell, 5 runs (46 atoms, 81 k-points): from 13 s (1 step) to 45 s (7 steps) on 16 vCPUs (AMD EPYC), summing to 2.5 min.", "r²SCAN+rVV10 single point with band energies, 3 runs (46 atoms, 18 k-points, bands at 16 k-points): 12 to 13 s each on 16 vCPUs (AMD EPYC), summing to 37 s.", "Together these used 50 vCPU-minutes."]}}